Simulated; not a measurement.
{"formula": "InGaO3", "space_group": "P6_3/mmc", "property": "point defect", "of": {"defect": "Mg on In's site"}, "method": {"name": "HSE06 supercell at one k-point, with the atoms relaxed from where r²SCAN left them after a search in PBEsol, and corrected for its size, with r²SCAN's changes of energy in a larger supercell of 190 atoms", "program": "VASP 6.6.1, with our DFT code for the band gap and the permittivities, and pydefect 0.10.1 for the correction", "known_error": "Only two deep acceptors' levels were checked, which were 0.06 and 0.13 eV deeper than measured; it binds localised holes less deeply than our study in r²SCAN, by up to 2 eV in the widest gaps; those tests had no larger supercell and no relaxation in the hybrid."}, "notes": ["Charges from +3 to −1 were calculated, in a supercell of 90 atoms whose images lie 10.0 Å apart. There, at one mean-value k-point, away from Γ, VASP relaxed 22 defect structures with PBEsol, and then, with r²SCAN, the best at each charge that the defect held. A relaxation stops, often at its first step in the second functional, once it is predicted to gain under 4 meV more in the first or 8 meV in the second, and that gain is counted. One that runs out of steps may have up to 50 meV left. The size correction (after Kumagai and Oba) uses a static permittivity of 9.6 to 16.1 by axis.", "Only the nearest neighbours are listed, so longer bonds may be left out.", "The remaining notes are on the crystal's structure and ground state.", "The gap of an oxide of Zn, Cd, In or tetravalent Sn in r²SCAN is often half the real one."], "caution": "Some of these results are doubtful; see the notes after them.", "structure": {"cell": {"a": 3.321, "c": 12.045}, "sites": [["In", "2a", 0, 0, 0], ["Ga", "2c", "1/3", "2/3", 0.25], ["O", "2b", 0, 0, 0.25], ["O", "4f", "1/3", "2/3", 0.0875]], "relaxed_in": "r²SCAN", "starting_structure": "a measured one from the Crystallography Open Database"}, "values": {"host_band_gap_eV": 3.28, "stable_charges": null, "transition_levels": [{"charges": "+2/0", "above_valence_band_eV": null, "below_conduction_band_eV": null}, {"charges": "0/-1", "above_valence_band_eV": 0.77, "below_conduction_band_eV": 2.51}], "capture_of_a_carrier": {"charge_before": 0, "captures": "electron", "zero_phonon_line_eV": 2.51, "relaxation_energy_eV": 1.09, "mean_phonon_energy_meV": 55, "huang_rhys_factor": 19.7, "classical_barrier_to_nonradiative_capture_eV": 0.46, "emission_peak_if_radiative_eV": 1.42, "emission_width_at_300_K_eV": 0.65}}, "ground_state": {"method": "r²SCAN", "program": "our DFT code", "energy_above_hull_meV_per_atom": 0, "magnetic_order": "none"}, "notes_on_the_results": {"notes": ["VASP then relaxed the perfect cell and six of the defect's structures in HSE06, on the same lattice. The perfect cell's atoms hardly moved. The valence-band top is the perfect cell's highest level, moved by r²SCAN's step from its k-point to the true top, and the gap of 3.3 eV is HSE06's by our DFT code.", "The study in r²SCAN has these doubts. The closed shell at a charge of +1 came out unstable beside a stable open one, from whose structure it wasn't started. So a lower form or spin of it may have been missed, and its energy and levels aren't settled. By this method a hole also traps itself in the perfect crystal, by 0.58 eV, so no more than the rest of its depth binds it to the defect. The hybrid started only from its structures, so a level beside a charge of +1 isn't settled here either.", "With r²SCAN, VASP also relaxed the states that are stable or nearly so in a larger supercell, of 190 atoms whose images lie 13.8 Å apart, and corrected them likewise. That changed their energies by 0.00 eV at +2, +0.02 eV at +1, −0.08 eV at 0 and −0.01 eV at −1. HSE06 wasn't run in that cell, and its energies at those charges are given the same changes.", "As the Fermi level rises through the gap, the defect's charge seems to go from +2 to 0, then −1. (+2/0) isn't settled, and came out 0.58 eV above the valence-band top and 2.69 eV below the conduction-band bottom. It takes more than one electron at once (negative U), and there the charge +1 lies 0.22 eV higher. (0/−1) lies 0.77 eV above the valence-band top and 2.51 eV below the conduction-band bottom.", "Counting from the valence-band top, the study from r²SCAN's energies, in the same gap, has (+2/0) unsettled at 0.37 eV; (0/−1) at 0.94 eV. That study's energy at a charge of 0 isn't plain r²SCAN's, whose self-interaction tends to spread a carrier. The trapped hole's energy is taken from its orbital, as calculated in the same structure without that carrier. Not all of that study's levels are settled.", "At a charge of −1, it has 6 O at 2.16 Å, where In had 6 O at 2.19 Å. At a charge of 0, with one unpaired electron and 69% of the atoms' spin on one O, it has 6 O at 2.12 to 2.17 Å, where In had 6 O at 2.19 Å. At a charge of +2, with one unpaired electron and 93% of the atoms' spin on two O, it has 6 O at 1.97 to 2.21 Å, where In had 6 O at 2.19 Å (of which 1 O is now 2.50 Å away), and lies 0.6 Å off the site, and 2 O atoms have moved 1.0 Å off their sites, and two O have formed a bond of 1.32 Å.", "At a charge of +3 the run of a structure that isn't among the stable ones in r²SCAN didn't finish soundly, and is left out.", "The defect's own relaxation in HSE06 gained 0.10 eV at +2, 0.10 eV at +1, 0.13 eV at 0 and 0.01 eV at −1. With self-interaction taken out, the study in r²SCAN traps a hole 0.94 eV from the valence-band top, at a charge of 0. Methods can differ by half an eV or more on such a carrier, even on one structure.", "At a charge of 0 the defect can capture an electron from the conduction-band bottom, which frees 2.51 eV. The atoms then move, by 2.1 amu^½ Å in mass-weighted distance, and give 1.09 eV to phonons, so the emission peaks at 1.42 eV. Of that relaxation, 0.22 eV is the correction for the cell's size, mostly for the ions' polarisation beyond it. The motion and its forces are only those within the cell. By the forces that set off that motion, the phonons' mean energy is 55 meV, and so the Huang–Rhys factor is 20. That makes the band 0.58 eV wide at half its height in the cold, and 0.65 eV at 300 K. The two states' parabolas cross 0.46 eV up, which is the classical barrier to capture without light. Any error in HSE06's gap passes into these energies. Stiff modes rule the phonons' mean energy, so the Huang–Rhys factor is a lower bound. In our one test, HSE06 put the emission of C in GaN 0.6 eV too low.", "HSE06 often makes so wide a gap too narrow, by a few tenths of an eV or, in the widest, by over 2 eV, so levels may lie further from one edge or both than is given, and one just inside the true gap may be missed."]}, "run_times": {"this_property": ["Our DFT code, r²SCAN single point (10 atoms, 98 k-points): 6 s on 4 vCPUs (Intel Xeon Platinum 8259CL).", "Our DFT code, HSE06 single point with band energies (10 atoms, 98 k-points, bands at 5 k-points): 22 s on 16 vCPUs (AMD EPYC).", "Our DFT code, r²SCAN single point with band energies (10 atoms, 243 k-points, bands at 4 k-points): 4 s on 4 vCPUs (AMD EPYC 9R05).", "Our DFT code, r²SCAN DFPT Γ-point phonons, permittivity and Born charges with their ground state (10 atoms, 192 k-points, further k-points of its own for the field's response): 4 s on one H100 GPU.", "pydefect, finite-size charge corrections, 38 runs: 2 to 4 s each on 4 vCPUs (AMD EPYC), summing to 98 s.", "Its runs, timed or not, include those on the perfect crystal, and the semilocal search for the defect's structures."]}}